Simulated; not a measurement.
{"formula": "NaTl3Ce2Se6", "space_group": "C2/m", "property": "Bader charges", "method": {"name": "r²SCAN+rVV10, with Bader's analysis of the density", "program": "our DFT code", "known_error": "In our tests on over 100 crystals, our DFT code's and VASP's mean charges of an element differed by 0.01 e in the median, and by about 0.3 e at most, in perchlorates, where our DFT code's match a calculation with all the electrons."}, "notes": ["A Bader charge is not an oxidation state: in a salt it's usually smaller, and in an alloy it also counts how the atoms share the space.", "Our own script averages the atoms' charges, and gives any maximum of the density on a bond between two like atoms of a non-metal or metalloid to those atoms.", "The values leave out spin–orbit coupling.", "The remaining notes are on the crystal's structure and ground state.", "r²SCAN leaves the 4f electron of trivalent Ce at the Fermi level, which can make an insulator a metal. A partly filled 4f shell has several states in r²SCAN, and a calculation can end in one that is up to 0.1 eV per atom above the lowest.", "Without spin–orbit coupling, a narrow gap in r²SCAN+rVV10 of a compound of Sb, Te, Hg or Tl can be too wide as well as too narrow."], "caution": "The crystal's structure or ground state is in some doubt; see the notes after the results.", "structure": {"cell": {"a": 7.332, "b": 12.661, "c": 7.937, "beta": 107.54}, "sites": [["Na", "2a", 0, 0, 0], ["Tl", "2d", 0, 0.5, 0.5], ["Tl", "4h", 0, 0.1583, 0.5], ["Ce", "4g", 0, 0.3323, 0], ["Se", "4i", 0.2846, 0, 0.7968], ["Se", "8j", 0.2493, 0.1778, 0.2152]], "relaxed_in": "r²SCAN+rVV10", "starting_structure": "a calculated one from the Alexandria database"}, "values": {"mean_charges_e": {"Na": 0.86, "Tl": 0.56, "Ce": 1.83, "Se": -1.03}, "mean_basin_volumes_Å3": {"Na": 9.8, "Tl": 30.8, "Ce": 19.7, "Se": 35.0}}, "ground_state": {"method": "r²SCAN+rVV10", "program": "our DFT code", "energy_above_hull_meV_per_atom": 6, "magnetic_order": "none"}, "notes_on_the_results": {"notes": ["The remaining notes are on the crystal's structure and ground state.", "Its Ce comes out tetravalent, with no moment, which is doubtful in a compound without N, O, F or Cl: in our tests Ce was trivalent in all 30 such compounds that had a gap and a measured structure, though most of their formulas ask for that. So the real crystal, if it exists, may have moments on Ce, and then a narrower gap or none, whatever the method's usual error."]}, "run_times": {"this_property": ["Our DFT code, r²SCAN+rVV10 single point with Bader charges (12 atoms, 5×5×5 k-mesh): 52 s on 16 vCPUs (Intel Xeon)."]}}